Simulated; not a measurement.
{"formula": "LiH", "space_group": "Fm-3m", "property": "the optical frequencies, with the atoms that move in each", "method": {"name": "lattice dynamics at Γ, starting from the crystal as relaxed in HSEsol", "program": "our DFT code", "run_in": "HSEsol", "as_run": ["Our DFT code calculated the vibrations at Γ by perturbation theory in HSEsol, for the relaxed crystal."], "in_general": "The harmonic frequencies at the zone centre of the primitive cell are calculated in the ground state's own method and magnetic order, for a metal or an insulator. They leave out the longitudinal shift, anharmonicity and the rest of the zone, so they can't show that a crystal is stable. Against 15 or more crystals' measurements, r²SCAN's and HSE06's highest frequency was typically 2 or 3% off, more if soft. Our DFT code gives the force constants, or VASP the forces on displaced atoms, from which our own scripts take them. The scripts impose the crystal's symmetry and the acoustic sum rule, and find the modes."}, "notes": ["Our DFT code calculated the vibrations at Γ by perturbation theory in HSEsol, for the relaxed crystal."], "values": {"lowest_optical_vibration_at_Γ_in_cm⁻¹": 628, "highest_vibration_at_Γ_without_the_longitudinal_shift_in_cm⁻¹": 628}, "structure": {"cell": {"a": 3.971}, "sites": [["Li", "4a", 0, 0, 0], ["H", "4b", 0.5, 0.5, 0.5]], "relaxed_in": "HSEsol", "starting_structure": "a measured one, of the deuterated compound, from the Crystallography Open Database"}, "notes_on_the_results": {"notes": ["Optical vibrations at Γ in cm⁻¹: 628 (×3). Its kinetic energy is 87% H and 13% Li. In a polar crystal these are the transverse frequencies.", "Each element's frequency in cm⁻¹, if one of its atoms moved in every primitive cell, all in step, with the other atoms held, as a root mean square over sites and directions: Li 224 and H 587. That leaves out the forces between an atom and its own copies, the nearest 2.8 Å away, so an atom that moved alone could be far faster. The root mean square of all the frequencies at Γ, with the three acoustic ones as zero, is 444 cm⁻¹."]}, "run_times": {"this_calculation": ["Our DFT code, HSEsol DFPT Γ-point phonons with their ground state (2 atoms, 8×8×8 k-mesh): 6 s on 16 vCPUs (Intel Xeon)."]}}